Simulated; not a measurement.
{"formula": "InAs", "space_group": "F-43m", "property": "point defect", "of": {"defect": "Li on In's site"}, "method": {"name": "r²SCAN+rVV10 supercell at one k-point, searched from several starting structures in PBEsol, corrected for its size, and set against HSE06's band edges, with the energies of the states that are stable or nearly so from a larger supercell of 128 atoms", "program": "VASP 6.6.1, with our DFT code for the band edges and the permittivity, and pydefect 0.10.1 for the correction", "known_error": "This sort of defect wasn't checked systematically, but donors' levels deeper than 0.1 eV were 0.4 eV from measured ones on average, and anion vacancies' 0.6 eV; formation energies were 0.5 eV off for Schottky and Frenkel pairs, nearly all in halides, and a like calculation of neutral oxygen vacancies was 0.8 eV off; those tests had no larger supercell. This method failed a later check on impurities in Ge, which was that check's only host with a gap under 1 eV. It missed 7 of 21 measured levels, and we allowed at most a fifth. With each missed one put at a band edge, it was off by 24% of the gap on average, and a guess of mid-gap by 23%. That leaves out 9 more, which it hadn't settled or hadn't been run for."}, "notes": ["Only the nearest neighbours are listed, so longer bonds may be left out."], "caution": "Some of these results are doubtful; see the notes after them.", "values": {"host_band_gap_eV": 0.43, "stable_charges": [0, -1, -2], "further_charges_may_be_stable": true, "transition_levels": [{"charges": "0/-1", "above_valence_band_eV": 0.02, "below_conduction_band_eV": 0.4, "kind": "shallow acceptor"}, {"charges": "-1/-2", "above_valence_band_eV": 0.09, "below_conduction_band_eV": 0.34, "kind": "shallow acceptor"}], "formation_energy_with_fermi_level_at_valence_band_top_eV": {"0": 2.02, "-1": 2.04, "-2": 2.13}, "formation_energy_with_fermi_level_in_mid_gap_eV": 1.7, "growth_for_these_energies": {"favours_the_defect": "most", "chemical_potentials_from_elements_at_0_K_eV": {"Li": -1.13, "In": -0.71}, "in_equilibrium_with": ["solid LiAs from the Materials Project"]}}, "structure": {"cell": {"a": 6.082}, "sites": [["In", "4a", 0, 0, 0], ["As", "4c", 0.25, 0.25, 0.25]], "relaxed_in": "r²SCAN+rVV10", "starting_structure": "a measured one from the Crystallography Open Database"}, "ground_state": {"method": "r²SCAN+rVV10", "program": "our DFT code", "energy_above_hull_meV_per_atom": 0, "magnetic_order": "none"}, "notes_on_the_results": {"notes": ["Charges from 0 to −2 were calculated, in a supercell of 54 atoms whose images lie 12.9 Å apart. There, at one mean-value k-point, away from Γ, VASP relaxed eight defect structures with PBEsol, and then, with r²SCAN+rVV10, the best at each charge that the defect held. A relaxation stops, often at its first step in the second functional, once it is predicted to gain under 4 meV more in the first or 8 meV in the second, and that gain is counted. One that runs out of steps may have up to 50 meV left. The size correction (after Kumagai and Oba) uses a static permittivity of 14.9, from our DFT code's perturbation theory with r²SCAN. That functional gives this crystal a direct gap of only 0.15 eV, so the permittivity is a rough one, from a coarse k-mesh that avoids the points of high symmetry.", "Aligned by the mean electrostatic potential, HSE06's valence-band top lies 0.14 eV below r²SCAN+rVV10's, and its conduction-band bottom 0.16 eV above r²SCAN+rVV10's, whose gap is 0.13 eV with the supercell's settings. Unless it is said below, a deep level stays put while those edges move, so its depth changes by that edge's shift.", "With r²SCAN+rVV10, VASP also relaxed the states that are stable or nearly so in a larger supercell, of 128 atoms whose images lie 17.2 Å apart, and corrected them likewise. That changed their energies by +0.01 eV at −2. The results include those changes, while the structures and any other state's energy are the first cell's. Counting from the valence-band top, the first cell alone gave (0/−1) shallow, about 0.023 eV from the valence-band top by a hydrogen-like model; (−1/−2) shallow, about 0.09 eV from the valence-band top by a hydrogen-like model.", "The level (0/−1) is shallow: no deeper state of its hole was found by a search that began in PBEsol, and a hydrogen-like model with a calculated band mass of 0.37 free-electron masses binds it by roughly 0.023 eV. The level (−1/−2) is shallow: no deeper state of its hole was found by a search that began in PBEsol, and a hydrogen-like model with a calculated band mass of 0.37 free-electron masses binds it by roughly 0.09 eV.", "At a charge of −2, it has 4 As at 2.44 to 2.49 Å, where In had 4 As at 2.63 Å.", "No run was made at a positive charge, since the search stops where PBEsol shows no level of the defect's own for more holes, so such a state isn't ruled out.", "The functionals r²SCAN+rVV10, HSE06 and DD-RSH-CAM agree that this defect can turn negative (an acceptor level), and that it is stable at a charge of 0, −1 and −2. A level counts here however deep it is, and needn't dope the crystal. Further charges may be stable in each. Of the levels that can be compared, (−1/−2) differs most: r²SCAN+rVV10, HSE06 and DD-RSH-CAM make it shallow by the same hydrogen-like model, and differ by 2% of the gap. These results aren't independent: each hybrid starts from r²SCAN+rVV10's structures and spins and tries no other charge, and r²SCAN+rVV10 takes HSE06's band edges.", "Across a series of dopants on In's site in this crystal, r²SCAN+rVV10 and HSE06 only partly agree on the trend of the levels that both give as values. Among 14 dopants, 27 pairs of those levels have the same charges and lie at least 5% of the gap apart in some functional, and both put 20 of these pairs in the same order. That leaves out any level that one of them doesn't settle, on which they may agree less. On whether a dopant can turn positive, negative, both or neither anywhere in the gap, they agree for 20 of the 21 whose stable charges both give. DD-RSH-CAM has too few of those levels to be compared.", "The remaining notes are on the crystal's structure and ground state.", "In r²SCAN+rVV10, a gap as narrow as this crystal's is often half the real one, or less."]}, "run_times": {"this_property": ["Our DFT code, r²SCAN single point, 2 runs (2 atoms): 2 s (6×6×6 k-mesh) and 6 s (9×9×9 k-mesh) on 4 vCPUs (AMD EPYC 9R45).", "Our DFT code, r²SCAN single point with band energies, 4 runs (2 atoms, 7×7×7 k-mesh): from 3 s (bands at 2 k-points) to 5 s (bands at 4 k-points) on 4 vCPUs, summing to 16 s.", "Our DFT code, HSE06 single point with band energies, 2 runs (2 atoms, 7×7×7 k-mesh): 5 s (bands at 1 k-point) and 17 s (bands at 2 k-points) on 16 vCPUs (AMD EPYC).", "Our DFT code, r²SCAN DFPT permittivity and Born charges with their ground state (2 atoms, 5×5×5 k-mesh): 16 s on 4 vCPUs (Intel Xeon Platinum 8488C).", "Our DFT code, r²SCAN DFPT Γ-point phonons with their ground state (2 atoms, 5×5×5 k-mesh): 31 s on 4 vCPUs (Intel Xeon Platinum 8259CL).", "pydefect, finite-size charge corrections, 7 runs: 2 to 3 s each on 4 vCPUs, summing to 15 s.", "Its runs, timed or not, include those on the perfect crystal, and any on an element, but not those behind its hull of competing phases."]}}